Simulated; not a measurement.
{"formula": "CsScMo2O8", "space_group": "P-3m1", "property": "point defect", "of": {"defect": "interstitial O"}, "method": {"name": "DD-RSH-CAM supercell at one k-point, with the atoms held where r²SCAN left them after a search in PBEsol, and corrected for its size", "program": "VASP 6.6.1, with our DFT code for the band gap and the permittivities, and pydefect 0.10.1 for the correction"}, "notes": ["Charges from +2 to −2 were calculated, in a supercell of 48 atoms whose images lie 10.0 Å apart. There, at one mean-value k-point, away from Γ, VASP relaxed 16 defect structures with PBEsol, and then, with r²SCAN, the best at each charge that the defect held. A relaxation stops, often at its first step in the second functional, once it is predicted to gain under 4 meV more in the first or 8 meV in the second, and that gain is counted. One that runs out of steps may have up to 50 meV left. The size correction (after Kumagai and Oba) uses a static permittivity of 5.5 to 8.4 by axis.", "Each charge's spin was chosen at a k-point that splits degenerate levels, and in PBEsol unless another came close there, so a higher one may be the true one. Only its likeliest places were calculated, so a lower one may have been missed. Only the nearest neighbours are listed, so longer bonds may be left out.", "The remaining notes are on the crystal's structure and ground state.", "In a wide-gap oxide of Ti, V, Nb, Ta, Mo or W, the gap in r²SCAN is typically 0 to 15% below the measured edge of absorption, by our tests."], "caution": "Some of these results are doubtful; see the notes after them.", "structure": {"cell": {"a": 5.837, "c": 8.083}, "sites": [["Cs", "1a", 0, 0, 0], ["Sc", "1b", 0, 0, 0.5], ["Mo", "2d", "1/3", "2/3", 0.2777], ["O", "2d", "1/3", "2/3", 0.0646], ["O", "6i", 0.1662, 0.8338, 0.3464]], "relaxed_in": "r²SCAN", "starting_structure": "a calculated one from the Materials Cloud three-dimensional crystals database, as copied in the data set Massive Atomic Diversity"}, "values": {"host_band_gap_eV": 7.61, "stable_charges": [2, 1, 0, -1, -2], "transition_levels": [{"charges": "+2/+1", "above_valence_band_eV": 1.95, "below_conduction_band_eV": 5.66}, {"charges": "+1/0", "above_valence_band_eV": 3.1, "below_conduction_band_eV": 4.51}, {"charges": "0/-1", "above_valence_band_eV": 5.25, "below_conduction_band_eV": 2.37}, {"charges": "-1/-2", "above_valence_band_eV": 5.68, "below_conduction_band_eV": 1.94}]}, "ground_state": {"method": "r²SCAN", "program": "our DFT code", "energy_above_hull_meV_per_atom": 0, "magnetic_order": "none"}, "notes_on_the_results": {"notes": ["VASP then ran DD-RSH-CAM on five of the defect's structures and on the perfect cell, with the atoms held. Those are the states that were stable in r²SCAN or might become so, and the hybrid hasn't tested any other charge. The valence-band top is the perfect cell's highest level, moved by r²SCAN's step from its k-point to the true top, and the gap of 7.6 eV is DD-RSH-CAM's by our DFT code. DD-RSH-CAM's share of exact exchange falls from 100% at short range to 34% at long range, which is the inverse of the crystal's electronic permittivity, and is half way between at 0.4 Å. Where a band edge is made of d levels whose shell isn't full, DD-RSH-CAM's gap can be far too wide: by 1 to 3 eV in the monoxides from MnO to NiO (Liu et al., 2020, J. Phys.: Condens. Matter 32, 015502). In our tests it is 0.7 eV too wide in TiO₂, whose shell is empty, and in LiCoO₂, whose cobalt has no moment, it is 6.5 eV where HSE06 gives 4.2.", "As the Fermi level rises through the gap, the defect's charge goes from +2 to +1, then 0, then −1, then −2. (+2/+1) lies 1.95 eV above the valence-band top and 5.66 eV below the conduction-band bottom. (+1/0) lies 3.10 eV above the valence-band top and 4.51 eV below the conduction-band bottom. (0/−1) lies 5.25 eV above the valence-band top and 2.37 eV below the conduction-band bottom. (−1/−2) lies 5.68 eV above the valence-band top and 1.94 eV below the conduction-band bottom.", "Counting from the valence-band top, the study from r²SCAN's energies, in HSE06's gap of 5.2 eV, has (+2/+1) at 0.50 eV; (+1/0) at 1.55 eV; (0/−1) at 3.34 eV; (−1/−2) at 3.52 eV. That puts (+2/+1) 4.71 eV, (+1/0) 3.65 eV, (0/−1) 1.87 eV and (−1/−2) 1.69 eV below HSE06's conduction-band bottom.", "At a charge of −2, it has 2 Mo at 1.97 to 2.33 Å and 1 Sc at 2.10 Å, and 2 O atoms have moved 0.8 to 1.0 Å off their sites. At a charge of −1, with one unpaired electron and 85% of the atoms' spin on two O, it has 1 Mo at 1.95 Å, 1 O at 2.05 Å and 1 Sc at 2.14 Å, and one O atom has moved 0.9 Å away from it. At a charge of 0, it has 1 O at 1.51 Å. At a charge of +1, with one unpaired electron and 92% of the atoms' spin on two O, it has 1 O at 1.38 Å. At a charge of +2, it has 2 O at 1.43 to 1.49 Å, and 2 O atoms have moved 0.7 Å off their sites.", "At a charge of +1, DD-RSH-CAM leaves a force of 4.0 eV/Å, net of any in the perfect cell, on an atom, so that state might gain up to some tenths of an eV by relaxing.", "In the study in r²SCAN, the last hole at a charge of +2 is bound hardly more deeply, if at all, than one that traps itself in the perfect crystal, which gains 0.67 eV with its self-interaction avoided. So it may belong or pass to the host, and that charge may not be stable."], "on_the_method": {"known_error": "This sort of defect wasn't checked systematically, but donors' levels deeper than 0.1 eV were 0.4 eV from measured ones on average, and anion vacancies' 0.2 eV."}}, "run_times": {"this_property": ["Our DFT code, r²SCAN DFPT permittivity and Born charges with their ground state (12 atoms, 48 k-points, further k-points of its own for the field's response): 13 s on 16 vCPUs (AMD EPYC).", "Our DFT code, RPA@r²SCAN dielectric matrix at one q-point with its ground state (12 atoms, 4 k-points, 995 empty bands, 150 eV screening cutoff): 22 s on 16 vCPUs (Intel Xeon).", "Our DFT code, DD-RSH-CAM single point (12 atoms, 36 k-points): 33 s on 16 vCPUs (AMD EPYC).", "Our DFT code, r²SCAN single point (12 atoms, 48 k-points): 6 s on 4 vCPUs (AMD EPYC).", "Our DFT code, HSE06 single point (12 atoms, 36 k-points): 18 s on 16 vCPUs (AMD EPYC).", "Our DFT code, r²SCAN single point with band energies (12 atoms, 100 k-points, bands at 4 k-points): 7 s on 4 vCPUs (AMD EPYC).", "Our DFT code, r²SCAN DFPT Γ-point phonons, permittivity and Born charges with their ground state (12 atoms, 48 k-points, further k-points of its own for the field's response): 25 s on 16 vCPUs (AMD EPYC).", "pydefect, finite-size charge corrections, 19 runs: 2 to 4 s each on 4 vCPUs, summing to 45 s.", "Its runs, timed or not, include those on the perfect crystal, and the semilocal search for the defect's structures."]}}